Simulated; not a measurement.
{"formula": "Ca4As2S", "space_group": "I-42d", "property": "Raman spectrum", "method": {"name": "harmonic modes at Γ, from force constants, Born charges and Raman tensors by perturbation theory in r²SCAN, with Placzek's formula for a powder's areas at 532 nm and 300 K, off resonance", "program": "The DFT code, with our own scripts for the modes, their symmetries and their areas", "known_error": "In our tests on 40 insulators, half of 110 measured Raman lines were met within 1.4%, and nine in ten within 7%; the line of largest area was the one that is measured strongest in 8 of 10 crystals (whose spectra we took from memory), and no efficiency was set against a measured one."}, "notes": ["Strongest means of largest area. Widths aren't calculated, and a narrow line may stand taller.", "Only a few kinds of bond are examined in naming a mode's motion, so it may also stretch others.", "Stability away from Γ wasn't calculated.", "The remaining notes are on the crystal's structure and ground state.", "The gap in r²SCAN is typically 20 to 30% too narrow, by our tests."], "caution": "Some of these results are doubtful; see the notes after them.", "structure": {"cell": {"a": 8.803, "c": 8.877}, "sites": [["Ca", "16e", 0.0694, 0.1849, 0.3102], ["As", "8d", 0.3679, 0.25, 0.125], ["S", "4a", 0, 0, 0]], "relaxed_in": "r²SCAN", "starting_structure": "a calculated one from the Alexandria database"}, "values": {"lines_allowed_by_symmetry": 24, "strongest_line_cm-1": 232, "strongest_line_percent_of_area": 39, "strongest_line_efficiency_1e-9_per_cm_per_sr": 810, "total_efficiency_1e-9_per_cm_per_sr": 2100, "lines": [{"frequency_cm-1": 83, "symmetry": "B2", "area_percent_of_strongest": "<1", "kinetic_energy_and_motion": "As 36%, S 34%, Ca 30%; stretches Ca–S"}, {"frequency_cm-1": 85, "symmetry": "E", "area_percent_of_strongest": 3, "kinetic_energy_and_motion": "Ca 69%, As 22%"}, {"frequency_cm-1": 94, "symmetry": "B1", "area_percent_of_strongest": 34, "kinetic_energy_and_motion": "S 55%, As 35%; stretches Ca–S"}, {"frequency_cm-1": 101, "symmetry": "E", "area_percent_of_strongest": 3, "kinetic_energy_and_motion": "Ca 73%, As 21%"}, {"frequency_cm-1": 107, "symmetry": "B2", "area_percent_of_strongest": 6, "kinetic_energy_and_motion": "Ca 71%, S 27%; stretches Ca–S and Ca–As"}, {"frequency_cm-1": 109, "symmetry": "A1", "area_percent_of_strongest": 45, "kinetic_energy_and_motion": "As 91%; stretches Ca–As"}, {"frequency_cm-1": 120, "symmetry": "E", "area_percent_of_strongest": 7, "kinetic_energy_and_motion": "As 69%, Ca 27%; stretches Ca–As"}, {"frequency_cm-1": 141, "symmetry": "B1", "area_percent_of_strongest": "<1", "kinetic_energy_and_motion": "As 64%, S 33%"}, {"frequency_cm-1": 142, "symmetry": "A1", "area_percent_of_strongest": 27, "kinetic_energy_and_motion": "Ca 92%"}, {"frequency_cm-1": 143, "symmetry": "E", "area_percent_of_strongest": 2, "kinetic_energy_and_motion": "Ca 76%, As 23%"}, {"frequency_cm-1": 165, "symmetry": "B2", "area_percent_of_strongest": "<1", "kinetic_energy_and_motion": "Ca 51%, As 29%, S 20%; stretches Ca–S and Ca–As"}, {"frequency_cm-1": 177, "symmetry": "B1", "area_percent_of_strongest": "<1", "kinetic_energy_and_motion": "Ca 100%"}, {"frequency_cm-1": 180, "symmetry": "E", "area_percent_of_strongest": 4, "kinetic_energy_and_motion": "Ca 74%, As 23%"}, {"frequency_cm-1": 191, "symmetry": "E", "area_percent_of_strongest": 1, "kinetic_energy_and_motion": "As 54%, Ca 46%; stretches Ca–As"}, {"frequency_cm-1": 196, "symmetry": "B2", "area_percent_of_strongest": 1, "kinetic_energy_and_motion": "Ca 62%, As 34%; stretches Ca–As"}, {"frequency_cm-1": 200, "symmetry": "E", "area_percent_of_strongest": 2, "kinetic_energy_and_motion": "Ca 64%, As 20%, S 17%; stretches Ca–As"}, {"frequency_cm-1": 203, "symmetry": "B2", "area_percent_of_strongest": 2, "kinetic_energy_and_motion": "As 55%, Ca 39%; stretches Ca–As"}, {"frequency_cm-1": 203, "symmetry": "B1", "area_percent_of_strongest": 2, "kinetic_energy_and_motion": "Ca 90%; stretches Ca–As"}, {"frequency_cm-1": 208, "symmetry": "A1", "area_percent_of_strongest": 8, "kinetic_energy_and_motion": "Ca 99%"}, {"frequency_cm-1": 210, "symmetry": "E", "area_percent_of_strongest": 1, "kinetic_energy_and_motion": "S 78%; stretches Ca–S"}, {"frequency_cm-1": 216, "symmetry": "E", "area_percent_of_strongest": 6, "kinetic_energy_and_motion": "S 66%, Ca 22%; stretches Ca–S"}, {"frequency_cm-1": 232, "symmetry": "A1", "area_percent_of_strongest": 100, "kinetic_energy_and_motion": "Ca 100%"}, {"frequency_cm-1": 243, "symmetry": "E", "area_percent_of_strongest": "<1", "kinetic_energy_and_motion": "Ca 91%; stretches Ca–As"}, {"frequency_cm-1": 255, "symmetry": "B1", "area_percent_of_strongest": "<1", "kinetic_energy_and_motion": "Ca 97%"}], "optical_modes_by_where_symmetry_allows_them": {"Raman": "4A1 + 5B1", "Raman and infrared": "5B2 + 10E", "neither Raman nor infrared": "5A2"}, "mean_electronic_permittivity": 7.2}, "ground_state": {"method": "r²SCAN", "program": "dft", "energy_above_hull_meV_per_atom": 17, "magnetic_order": "none"}, "notes_on_the_results": {"notes": ["In the vibration at 232 cm⁻¹, with the largest move of an atom taken as 0.1 Å, the first-order changes of length include +0.05 to +0.07 Å for Ca–S (2.89 to 3.26 Å long, and changing most at 2.89) and −0.07 to +0.04 Å for Ca–As (2.91 to 3.26 Å long, and changing most at 2.91).", "With a least direct gap of only 2.02 eV in r²SCAN, the Raman strengths are rough, and in our test a gap of 1.2 eV gave ZnO the wrong strongest line. They grow fast as a gap narrows, so any error in the gap shows in them, and a laser of 2.33 eV that is near the real gap, or above it, gives other strengths, by resonance.", "Polar modes are given at their transverse frequencies, with only the Raman area that is scattered within about 15 cm⁻¹ of those. Their longitudinal and oblique waves scatter at other frequencies, up to 279 cm⁻¹, and are left out of the lines, the total and the shares."]}, "run_times": {"this_property": ["r²SCAN DFPT Γ-point phonons, permittivity and Born charges with their ground state (14 atoms, 45 k-points, further k-points of its own for the field's response): 41 s on 16 vCPUs (AMD EPYC).", "r²SCAN DFPT Raman tensors and χ⁽²⁾ with their ground state (14 atoms, 3×3×3 k-mesh, 4×4×4 k-mesh for the density and further k-points of its own for the field's response): 1.9 min on 16 vCPUs (Intel Xeon).", "Together these used 41 vCPU-minutes."]}}